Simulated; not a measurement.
{"step": "(CH3)3CNH* → (CH3)3CN* + H*", "face": "TaSi₂(10-12)", "about": "Part of a network of reactions for the thermal atomic layer deposition of TaSi2 on itself. The slab was cut from the crystal at rev-vdW-DF2's lattice (a = 4.800, c = 6.586 Å), and is 7.6 Å thick, with its lowest 52% of atoms held and Si outermost. In rev-vdW-DF2 it had the lowest surface energy of 24 endings of 6 low-index faces that aren't polar, each in its smallest cell, at chemical potentials midway between those of the film's equilibria with its two neighbouring solids. In rev-vdW-DF2's tests of this slab with Cl, CO and an adatom, a finer k-mesh than the energies' moved an energy of adsorption by up to 0.009 eV (0.6%), a wider cell (where the site was the same) by 0.01 eV (0.7%), and more held layers by 0.06 eV (3.8%), where the percentages are of those energies' mean size.", "method": "Plane-wave PAW DFT in our DFT code. rev-vdW-DF2 made the structures and vibrations, from starts that learned potentials proposed, and r²SCAN+rVV10, optB88-vdW and RPBE are single points on those structures. optB88-vdW is close kin to rev-vdW-DF2, so their agreement shows little, and RPBE has no dispersion, so it binds large fragments too weakly. A star marks what is adsorbed. Each fragment is alone in its cell on a clean face, where a film that grows is crowded and rough. Energies are electronic, with no zero-point energy unless they say so. The slab is Ta27Si60, with its lowest 45 atoms held, in a cell of 1.53 nm² by 25 Å, with a dipole correction. Its k-mesh is 2×2 shifted for structures and 3×3 shifted for energies, which are extrapolated from a Gaussian smearing of 0.2 eV. Each energy had a search for lower electronic states. rev-vdW-DF2's also tested for a magnet, and the other methods have spin only where it found one. Wavenumbers are with the slab held still, so by the reduced mass the stretch of a bond to one of its atoms is too low, by up to about half where that atom is much the lighter. Reactants and products are each at their lowest found, and apart, from runs that aren't among those timed here. Atoms count as bonded within 1.22 times the sum of their covalent radii plus 0.1 Å, and hollows of different stacking aren't told apart.", "search": "The learned potential PET-MAD began 18 scans and 40 guesses with the bonds half made, and refined the lowest, which it also tried at 24 other places. Another learned potential climbed from 32 copies of the lowest tops. DFT tried 3 of the lowest paths, and a lower one may exist. Moves between sites and conformers are taken to be faster than the step. One calculator jumped between all these structures, which is the likely cause of any warning on its trajectory's energy.", "known_errors": ["Against 15 barriers of small molecules on Ru, Rh, Ir and NiAl, derived from measurements (three are those of functionals that match molecular beams, one of them RPBE), the mean absolute error was 0.41 eV (46% of the mean size) in rev-vdW-DF2, 0.50 (55%) in r²SCAN+rVV10, 0.35 (39%) in optB88-vdW and 0.16 (18%) in RPBE. On average rev-vdW-DF2 put the 7 from the gas 0.56 eV (77%) too low, the 5 splittings on the surface 0.29 eV (31%) too low and the 3 recombinations 0.28 eV (22%) too high. In rev-vdW-DF2, 29 differences between them of over 0.2 eV (0.87 on average) were 58% off, and 86% had the right sign. So rev-vdW-DF2 missed our pass mark (0.2 eV and 25%, with differences under 50% off and 85% right in sign). RPBE met it. Trends between faces are barely tested. No measured case had a halogen, a precursor or a large ligand, or was on Mo or a silicide.", "A random 162 steps were searched again on PET-MAD alone, about three times as hard and from another seed. In rev-vdW-DF2 its top was over 0.1 eV lower (about 14% of a typical barrier) in 24, and that much higher in 11. Only 10 of the lower ones were converged saddles that lead to the products, and those were at most 0.5 eV lower.", "As a test of the program alone, VASP made r²SCAN+rVV10 single points on the same structures for 1099 steps of smaller fragments without spin. Its barriers differed from our DFT code's by a mean 0.004 eV (0.6% of their mean size), and by at most 0.03."], "outcome": "The top is a saddle that was converged on DFT's forces, with a negative curvature along its mode. DFT relaxations from its two sides gave the structures before and after it. Those could stop at 0.05 eV/Å, so either may be a shelf and no true minimum.", "top_above_the_reactants_eV": {"rev-vdW-DF2": 1.16, "r²SCAN+rVV10": 1.32, "optB88-vdW": 1.19, "RPBE": 1.24, "range": "0.16 eV, 13% of their mean size (0.16 eV without RPBE)"}, "reaction_energy_eV": {"rev-vdW-DF2": 0.06, "r²SCAN+rVV10": 0.09, "optB88-vdW": 0.07, "RPBE": 0.42, "range": "0.36 eV, 225% of their mean size (0.03 eV without RPBE)", "signs": "agree"}, "rates": {"about": "By transition-state theory, at kT/h over the highest in free energy of the top and the two sides, with no tunnelling, diffusion or count of equivalent paths. Where two fragments meet, a constant is per site, and is to be multiplied by both coverages. The adsorbate's atoms vibrate harmonically on a rigid slab, with imaginary modes and those under 50 cm⁻¹ raised to that, which understates the entropy of what is loosely bound.", "°C": [200, 300, 400], "forward": {"rev-vdW-DF2_zero_point_change_to_the_top_eV": -0.23, "rev-vdW-DF2_prefactor_over_the_top_at_300_°C_per_s": "9.7e+12", "log10_rate_constant_per_s": {"rev-vdW-DF2": [3.0, 4.8, 6.1], "r²SCAN+rVV10": [1.2, 3.4, 4.9], "optB88-vdW": [2.6, 4.5, 5.8], "RPBE": [2.1, 4.1, 5.5], "range": [1.8, 1.4, 1.2], "range_without_RPBE": [1.8, 1.4, 1.2]}}, "backward": {"rev-vdW-DF2_zero_point_change_to_the_top_eV": -0.07, "rev-vdW-DF2_prefactor_over_the_top_at_300_°C_per_s": "1.9e+13", "log10_rate_constant_per_s": {"rev-vdW-DF2": [2.3, 4.3, 5.7], "r²SCAN+rVV10": [0.9, 3.1, 4.7], "optB88-vdW": [2.0, 4.0, 5.5], "RPBE": [5.2, 6.7, 7.7], "range": [4.3, 3.6, 3.0], "range_without_RPBE": [1.4, 1.2, 1.0]}}}, "in_rev-vdW-DF2": {"apart": {"(CH3)3CNH*": "N to 1 Si and 1 Ta", "(CH3)3CN*": "N to 1 Si and 2 Ta", "H*": "H to 1 Si and 1 Ta"}, "along_the_path": {"before": {"eV_against_the_top_on_the_structures_mesh": -1.14, "parting_N14–H15_Å": 1.03, "bonded": "N to 1 Si and 1 Ta"}, "top": {"eV_against_the_top_on_the_structures_mesh": 0.0, "parting_N14–H15_Å": 1.58, "bonded": "N to 1 Si and 1 Ta; H to 1 Si"}, "after": {"eV_against_the_top_on_the_structures_mesh": -0.76, "parting_N14–H15_Å": 2.78, "bonded": "N to 1 Si and 1 Ta; H to 1 Si and 1 Ta"}}, "at_the_top": {"bonds_to_the_slab_Å": {"N14–Si(s)": [1.76], "N14–Ta(s)": [2.17], "H15–Si(s)": [1.89]}, "own_bonds_Å": {"C1–C5": 1.53, "C5–C6": 1.53, "C5–C10": 1.53, "C5–N14": 1.5}, "bader_charge_e": -1.21, "bader_charges_e": {"C1": 0.02, "C5": 0.34, "C6": 0.01, "C10": 0.02, "N14": -1.5}, "work_function_eV": {"clean": 4.94, "with_it": 4.5}, "d_band_centre_of_the_bonded_atoms_when_clean_eV": 0.62, "largest_move_of_a_slab_atom_Å": 0.15, "wavenumbers_cm-1": "1356i 50 67 96 195 229 241 262 290 304 362 385 459 491 550 602 773 897 904 914 931 1002 1014 1037 1157 1201 1212 1342 1345 1373 1418 1422 1425 1441 1444 1454 2924 2929 2933 2991 2995 3001 3005 3009 3016", "structure_Å": "C1 0.00 0.00 3.01; H2 -0.43 0.97 2.70; H3 -0.68 -0.80 2.66; H4 0.03 -0.03 4.11; C5 1.41 -0.19 2.44; C6 1.98 -1.54 2.90; H7 1.33 -2.37 2.56; H8 2.99 -1.70 2.49; H9 2.04 -1.57 3.99; C10 2.32 0.95 2.92; H11 3.34 0.82 2.55; H12 1.94 1.92 2.58; H13 2.35 0.95 4.02; N14 1.34 -0.17 0.94; H15 0.70 1.20 0.46; Ta(s) 2.73 -0.05 -0.71; Si(s) 0.33 -1.26 0.00; Si(s) -0.94 1.70 -0.34"}}, "run_times": ["a search for a fragment's poses with the learned potential PET-MAD (102 atoms): 628 s on 16 vCPUs (AMD EPYC).", "a search for a step's saddles with the learned potential PET-MAD (102 atoms): 647 s on 16 vCPUs (Intel Xeon).", "rev-vdW-DF2 search for a saddle and its ends in our DFT code, with the learned potential PET-MAD choosing the steps (102 atoms): 3,379 s on 16 vCPUs (Intel Xeon).", "rev-vdW-DF2 relaxation of a slab in our DFT code (87 atoms): 36 s on 16 vCPUs (AMD EPYC).", "rev-vdW-DF2 single point on a slab in our DFT code, with a search for lower electronic states, 3 runs (87 to 102 atoms): 24 to 328 s each on 16 vCPUs (AMD EPYC).", "r²SCAN+rVV10 single point on a slab in our DFT code, with a search for lower electronic states, 2 runs (87 to 102 atoms): 135 to 619 s each on 16 vCPUs (AMD EPYC, Intel Xeon).", "optB88-vdW single point on a slab in our DFT code, with a search for lower electronic states, 2 runs (87 to 102 atoms): 43 to 341 s each on 16 vCPUs (AMD EPYC, Intel Xeon).", "RPBE single point on a slab in our DFT code, with a search for lower electronic states, 2 runs (87 to 102 atoms): 48 to 236 s each on 16 vCPUs (AMD EPYC, Intel Xeon).", "searches for saddles and their ends with a learned potential, and not DFT (102 atoms): 17 s on one shared H100.", "rev-vdW-DF2 force constants of an adsorbate by finite differences in our DFT code, 3 runs (102 atoms): 924 to 3,312 s each on 16 vCPUs (Intel Xeon)."]}